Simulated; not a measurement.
{"formula": "Tl2ZrW3O12", "space_group": "R-3m", "property": "band gap", "method": {"name": "HSE06, without phonons or spin–orbit coupling, but for the values that name the coupling", "program": "dft", "known_error": "In our tests on 25 oxides of early transition metals to which it gave 2 to 4 eV, HSE06 missed the measured gap, mostly an edge of absorption, by 0.4 eV on average, and was usually too wide."}, "notes": ["HSE06's band edges were sought on its k-mesh, at points where the ground state's bands lie at or near their edges, and where its own levels pointed to a narrower gap. So a place that symmetry doesn't fix is usually taken from those bands, and is only rough.", "The change that spin–orbit coupling makes to the gap is from HSE06 made self-consistent with it.", "Coordinates of k are in the reciprocal axes of the conventional cell."], "caution": "The crystal's structure or ground state is in some doubt; see the notes after the results.", "structure": {"cell": {"a": 7.314, "c": 18.362}, "sites": [["Tl", "6c", 0, 0, 0.3396], ["Zr", "3a", 0, 0, 0], ["W", "9d", 0.5, 0, 0.5], ["O", "18h", 0.1212, 0.8788, 0.1837], ["O", "18h", 0.1337, 0.8663, 0.9335]], "relaxed_in": "r²SCAN", "starting_structure": "a calculated one from the Alexandria database"}, "values": {"band_gap_eV": 4.0, "gap_type": "direct", "valence_top_at": "near k = (0.35, 0.35, 0)", "conduction_bottom_at": "near k = (0.35, 0.35, 0)", "least_direct_gap_eV": 4.0, "band_gap_with_spin_orbit_eV": 3.81, "gap_type_with_spin_orbit": "indirect", "least_direct_gap_with_spin_orbit_eV": 3.98}, "ground_state": {"method": "r²SCAN", "program": "dft", "energy_above_hull_meV_per_atom": 28, "band_gap_eV": 3.07, "band_gap_with_spin_orbit_eV": 2.89, "magnetic_order": "none"}, "notes_on_the_results": {"notes": ["The remaining notes are on the crystal's structure and ground state.", "Another structure of this formula, one built by analogy with a form of Tl₂ZrTe₃O₁₂, in space group C2, lies 25 meV per atom below the crystal."]}, "run_times": {"this_property": ["HSE06 single point with band energies, 2 runs (18 atoms): 22 s (16 k-points, bands at 3 k-points) and 41 s (25 k-points, bands at 5 k-points) on 16 vCPUs (Intel Xeon).", "HSE06+SOC single point with band energies (18 atoms, 16 k-points, bands at 3 k-points): 3.2 min on 16 vCPUs (Intel Xeon).", "Together these used 67 vCPU-minutes."]}}